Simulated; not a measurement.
{"title": "The residual resistivity of amorphous Ru35Ta65", "composition, at.%": {"Ru": 35.0, "Ta": 65.0}, "series": ["The residual resistivity of amorphous Ru–Ta"], "method": "The Kubo–Greenwood formula, summed by our own script on the levels and velocities of plane-wave PAW DFT in VASP 6.6.1, in r²SCAN, PBEsol and LDA, all on structures that PBEsol relaxed at 400 eV on 2×2×2 k-points. Each method has one self-consistent run on each cell, on 8 other inequivalent k-points, at 400 eV, with a Gaussian smearing of 0.1 eV and the PBE PAW datasets Ru and Ta. The runs have no spin, and no moments were tried. A periodic cell conducts perfectly by itself, so each one's conductivity, as a mean over directions, was summed with an added scattering rate η of 0.1 to 0.5 eV (a Lorentzian's half width), and fitted to 1/(ρ + aη) + cη. The result is the cells' mean ρ, and the extrapolation is our own. The atoms are at rest, so it leaves out phonons, as well as grain boundaries, surfaces, spin–orbit coupling and localisation beyond the cell.", "structures found by": "Three glasses of 140 atoms in a cube were quenched on the learned potential PET-MAD-XS, which has no spin, with every mass set to 40 u. Each random packing was held at 4200 K for 4 ps, cooled to 1260 K at a fixed volume, in 20 ps, and then further at zero pressure. The learned potential PET-MAD relaxed its atoms, and PBEsol then relaxed those and its volume. That is a far faster quench than any real one, and a deposited film may be less dense, differently ordered, partly crystalline or of several phases.", "our tests": "We haven't tested the size of the glass's cell, or the speed of its quench.", "lab check": "This method missed its lab check on glasses. r²SCAN (or PBEsol, for one with moments) was off by a factor of 1.5 on average, where our limit for passing is 1.35, against the measured resistivities of 14 amorphous alloys of transition metals with Si, Al or N. It was too low for 12 of them, and sevenfold too low for the richest in Si. It also put two of Ti with Si in the wrong order, among three pairs that differ only in composition. All were of two elements, only one had N, and none had Cu, Ru, Rh, Ir, B, C, O or two transition metals.", "results": {"r²SCAN": {"the residual resistivity, in µΩ·cm": 139, "the same from each cell alone, µΩ·cm": [144, 134, 138], "the same from η of 0.2 to 0.6 eV, µΩ·cm": 138, "states at the Fermi level, per eV and atom": 0.77}, "PBEsol": {"the residual resistivity, in µΩ·cm": 130, "the same from each cell alone, µΩ·cm": [134, 126, 129], "the same from η of 0.2 to 0.6 eV, µΩ·cm": 129, "states at the Fermi level, per eV and atom": 0.84}, "LDA": {"the residual resistivity, in µΩ·cm": 126, "the same from each cell alone, µΩ·cm": [131, 123, 125], "the same from η of 0.2 to 0.6 eV, µΩ·cm": 125, "states at the Fermi level, per eV and atom": 0.84}}, "the methods' range, as % of their mean": 10, "each element's rough share of the states at the Fermi level within the atoms' spheres, in r²SCAN, %": {"Ru": 35, "Ta": 65}, "the relaxed cells, in PBEsol": {"density, g/cm³": 15.4, "shortest and typical distance from an atom of the first element to the nearest of the second, Å": {"Ru–Ru": [2.43, 2.72], "Ru–Ta": [2.38, 2.53], "Ta–Ta": [2.53, 2.76]}}, "the first cell": {"vectors, Å": [[13.218, 0.0, 0.0], [0.0, 13.218, 0.0], [0.0, 0.0, 13.218]], "atoms, Å": [["Ru", 9.44, 0.77, 10.02], ["Ru", 2.13, 12.84, 6.15], ["Ru", 11.32, 0.13, 3.09], ["Ru", 13.13, 1.97, 6.11], ["Ru", 11.38, 0.17, 5.94], ["Ru", 12.11, 10.34, 12.71], ["Ru", 3.73, 9.31, 4.68], ["Ru", 4.61, 2.24, 1.99], ["Ru", 9.59, 5.64, 10.95], ["Ru", 9.26, 4.07, 6.94], ["Ru", 5.82, 11.83, 8.64], ["Ru", 10.09, 8.17, 4.5], ["Ru", 1.76, 8.76, 2.62], ["Ru", 9.22, 11.0, 0.08], ["Ru", 12.44, 5.02, 2.58], ["Ru", 3.95, 7.19, 3.24], ["Ru", 9.53, 0.86, 12.71], ["Ru", 4.31, 8.74, 8.22], ["Ru", 0.34, 1.68, 12.59], ["Ru", 7.87, 3.9, 4.61], ["Ru", 2.38, 6.57, 7.71], ["Ru", 2.71, 0.92, 3.41], ["Ru", 1.69, 10.3, 11.02], ["Ru", 0.25, 9.0, 8.84], ["Ru", 4.97, 2.25, 7.22], ["Ru", 1.78, 11.49, 8.42], ["Ru", 6.53, 5.2, 0.4], ["Ru", 5.83, 10.77, 11.04], ["Ru", 9.05, 8.59, 10.3], ["Ru", 6.25, 11.87, 0.1], ["Ru", 9.84, 3.88, 2.55], ["Ru", 3.27, 7.19, 0.6], ["Ru", 10.5, 6.52, 6.83], ["Ru", 11.16, 12.67, 8.58], ["Ru", 10.46, 6.91, 2.07], ["Ru", 1.56, 7.44, 5.0], ["Ru", 6.7, 7.1, 11.23], ["Ru", 2.81, 4.13, 0.63], ["Ru", 7.31, 1.81, 6.07], ["Ru", 2.76, 5.02, 9.9], ["Ru", 10.92, 9.99, 8.72], ["Ru", 11.85, 4.17, 6.32], ["Ru", 6.54, 10.14, 1.85], ["Ru", 3.07, 5.02, 4.64], ["Ru", 2.68, 2.39, 8.99], ["Ru", 7.35, 2.06, 11.23], ["Ru", 6.36, 7.03, 7.07], ["Ru", 0.42, 6.22, 9.57], ["Ru", 3.32, 11.7, 4.11], ["Ta", 12.13, 5.79, 11.48], ["Ta", 4.79, 0.59, 11.14], ["Ta", 4.07, 11.06, 6.6], ["Ta", 6.49, 9.65, 6.59], ["Ta", 11.13, 7.55, 9.19], ["Ta", 8.47, 10.01, 4.38], ["Ta", 8.73, 3.21, 9.16], ["Ta", 3.75, 10.85, 9.75], ["Ta", 8.95, 8.68, 7.41], ["Ta", 13.07, 10.71, 2.06], ["Ta", 9.85, 11.13, 6.63], ["Ta", 5.1, 6.22, 9.16], ["Ta", 6.84, 1.02, 0.58], ["Ta", 1.88, 9.1, 7.11], ["Ta", 9.21, 1.49, 2.24], ["Ta", 3.75, 4.48, 7.2], ["Ta", 7.54, 9.41, 12.31], ["Ta", 12.82, 7.41, 0.77], ["Ta", 13.07, 6.58, 7.07], ["Ta", 0.18, 3.2, 10.38], ["Ta", 2.59, 7.84, 10.06], ["Ta", 12.58, 7.87, 3.67], ["Ta", 4.4, 5.58, 11.89], ["Ta", 4.83, 12.82, 2.11], ["Ta", 0.85, 3.98, 7.82], ["Ta", 9.21, 0.72, 7.35], ["Ta", 4.65, 0.39, 5.29], ["Ta", 9.11, 12.83, 4.58], ["Ta", 1.56, 6.18, 12.16], ["Ta", 4.55, 8.66, 11.96], ["Ta", 13.08, 8.44, 11.31], ["Ta", 11.95, 8.91, 6.33], ["Ta", 5.04, 3.25, 9.75], ["Ta", 8.25, 6.38, 5.64], ["Ta", 6.6, 8.85, 9.36], ["Ta", 2.35, 2.22, 5.92], ["Ta", 6.24, 8.21, 3.96], ["Ta", 11.46, 10.92, 4.42], ["Ta", 6.96, 3.41, 2.29], ["Ta", 11.4, 2.18, 8.39], ["Ta", 1.96, 0.15, 10.68], ["Ta", 11.2, 12.61, 0.66], ["Ta", 12.96, 11.48, 6.9], ["Ta", 12.88, 11.39, 9.93], ["Ta", 4.49, 4.94, 2.19], ["Ta", 8.34, 6.25, 8.73], ["Ta", 6.77, 0.94, 8.85], ["Ta", 8.0, 6.05, 2.75], ["Ta", 1.83, 9.32, 0.11], ["Ta", 8.56, 3.4, 13.16], ["Ta", 4.94, 3.0, 4.57], ["Ta", 10.01, 2.36, 5.04], ["Ta", 1.94, 3.18, 2.93], ["Ta", 2.97, 1.0, 0.25], ["Ta", 8.37, 11.37, 8.93], ["Ta", 0.62, 0.81, 8.3], ["Ta", 0.41, 0.74, 1.75], ["Ta", 2.23, 11.78, 1.92], ["Ta", 0.4, 13.0, 4.35], ["Ta", 0.27, 4.18, 0.28], ["Ta", 8.19, 12.13, 2.07], ["Ta", 11.97, 0.6, 10.96], ["Ta", 11.42, 2.35, 0.8], ["Ta", 12.36, 2.58, 3.65], ["Ta", 5.94, 11.21, 4.16], ["Ta", 8.46, 6.59, 13.05], ["Ta", 10.71, 3.1, 11.3], ["Ta", 0.56, 4.86, 4.88], ["Ta", 1.02, 10.21, 4.65], ["Ta", 3.75, 0.28, 8.25], ["Ta", 7.7, 12.63, 11.39], ["Ta", 7.01, 12.41, 6.44], ["Ta", 10.59, 5.38, 4.43], ["Ta", 5.84, 5.47, 4.63], ["Ta", 7.08, 4.64, 10.93], ["Ta", 6.86, 0.96, 3.68], ["Ta", 3.7, 11.56, 12.71], ["Ta", 8.47, 8.61, 1.8], ["Ta", 5.9, 7.52, 1.07], ["Ta", 5.27, 3.03, 12.79], ["Ta", 4.09, 7.26, 6.01], ["Ta", 10.47, 8.27, 12.53], ["Ta", 10.22, 11.07, 11.01], ["Ta", 10.77, 5.1, 0.41], ["Ta", 2.71, 3.03, 11.54], ["Ta", 4.13, 9.7, 1.97], ["Ta", 6.63, 4.25, 7.28], ["Ta", 1.64, 6.08, 2.42], ["Ta", 10.73, 9.73, 1.96], ["Ta", 0.77, 12.13, 12.82], ["Ta", 11.22, 4.83, 8.9]]}, "run_times": ["melting and quenching, on the learned potential PET-MAD-XS, 3 runs (140 atoms): 629 to 965 s each on 4 vCPUs (AMD EPYC, Intel Xeon).", "relaxations with the learned potential PET-MAD, and not DFT, 3 runs (140 atoms): 33 to 52 s each on 4 vCPUs (AMD EPYC).", "PBEsol relaxation, in VASP, 5 runs (140 atoms): 575 to 2,504 s each on 32 vCPUs (AMD EPYC, Intel Xeon).", "r²SCAN single point with optical matrix elements, in VASP, 3 runs (140 atoms): 986 to 1,574 s each on 32 vCPUs (AMD EPYC, Intel Xeon).", "PBEsol single point with optical matrix elements, in VASP, 3 runs (140 atoms): 856 to 1,559 s each on 32 vCPUs (AMD EPYC, Intel Xeon).", "LDA single point with optical matrix elements, in VASP, 3 runs (140 atoms): 1,085 to 1,293 s each on 32 vCPUs (AMD EPYC)."]}